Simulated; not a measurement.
{"formula": "Ca8Ir2Ga", "space_group": "C2/m", "property": "Mössbauer parameters", "of": {"nucleus": "193Ir"}, "method": {"name": "r²SCAN", "program": "dft", "known_error": "These runs use's own PAW data, which differ from the ground state's."}, "notes": ["Spin–orbit coupling is left out, which can move the gradients at and beside Ir. In our tests it moved some heavy elements' by next to nothing, and Bi's in Bi₂Se₃ by over half."], "structure": {"cell": {"a": 8.971, "b": 13.136, "c": 5.627, "beta": 103.52}, "sites": [["Ca", "4g", 0, 0.2427, 0], ["Ca", "4i", 0.3768, 0, 0.2044], ["Ca", "8j", 0.1936, 0.135, 0.581], ["Ir", "4h", 0, 0.3164, 0.5], ["Ga", "2a", 0, 0, 0]], "relaxed_in": "r²SCAN", "starting_structure": "a calculated one from the Alexandria database"}, "values": {"sites": {"Ir": {"isomer_shift_mm_per_s": 2.27, "quadrupole_splitting_mm_per_s": -0.54, "Vzz_1e21_V_per_m2": -3.2, "asymmetry": 0.75, "Vzz_axis": "at 73° to its shortest bond (to Ca)"}}}, "ground_state": {"method": "r²SCAN", "program": "dft", "energy_above_hull_meV_per_atom": 69, "magnetic_order": "none", "kind_of_order_is_decided_in_this_method": false}, "notes_on_the_results": {"notes": ["The parameters are for atoms at rest. Velocities are for the γ ray of 73 keV. The splitting has the sign of eQVzz, for the ground level's tabulated quadrupole moment Q of +751 mb (Stone, IAEA, INDC(NDS)-0833, 2021).", "By Löwdin's projections in the DFT code, Ir's d orbitals hold 8.40 electrons, and dxy + dx²−y² − (dxz + dyz)/2 − dz² is −0.02, with z along the axis of Vzz. These counts move charge from anions to cations, so they compare only between sites with like neighbours, and to about 0.03 electron. A positive imbalance makes Vzz more positive, but uneven p orbitals, which aren't counted, often outweigh it.", "The isomer shift is against Ir metal, from the density at the nucleus by a straight line that is fitted to the measured shifts of 7 sites. So few sites make the known error itself unsure, and five of them are complex ions, which we calculated in salts of our own choice.", "The remaining notes are on the crystal's structure and ground state.", "The crystal's relaxation began in space group Cm with 11 atoms in the primitive cell, and ended within 0.03 Å of the higher symmetry of space group C2/m."]}, "run_times": {"this_property": ["r²SCAN single point with electric field gradients (11 atoms, 640 k-points): 3.2 min on 4 vCPUs (Intel Xeon).", "r²SCAN single point with electric field gradients on a coarser k-mesh as a check (11 atoms, 324 k-points): 76 s on 4 vCPUs (Intel Xeon).", "r²SCAN single point (11 atoms, 324 k-points): 35 s on 16 vCPUs (Intel Xeon).", "Together these used 27 vCPU-minutes."]}}